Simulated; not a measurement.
{"series": "Ions by the loss of OMe from TiCl₄₋ₙ(OMe)ₙ, in the gas", "what_changes": "the number of Cl ligands that OMe replaces, n", "about": "These values are gathered from the members' own records, and the series may have further members that aren't given here. A pair of members is compared in the methods that have both. The methods disagree on it if two put it in opposite orders, each by more than any stated margin, and it's otherwise too close to tell if one is within that margin. Signs are counted likewise. A percentage is null where the mean size is within the margin. Agreement between methods doesn't show that they're right.", "quantities": [{"quantity": "the threshold at 0 K of dissociative attachment, with the electron on what is lost, in eV", "methods_and_checks": ["A threshold is the least energy that an electron has to bring for the parts at rest, with no barrier or resonance calculated, and a negative one means that the step gives out energy. Single points in PySCF, in a triple-zeta basis with diffuse functions (quadruple zeta for CCSD(T)), on ωB97X-D3(BJ) structures, with a shared spin–orbit shift and, unless the value is vertical, zero-point energy. A member may never have been made. Each ion has the lowest form that any start reached. Other isomers weren't searched for, and may lie lower. Thresholds of attachment aren't checked against measurements."], "members": [{"member": "e⁻ + TiCl3(OMe) → TiCl3 + OCH3⁻", "note": "ωB97M-V is 0.42 eV from CCSD(T) for this value, so the main value is unsure.", "ωB97M-V": 2.35, "PBE0-D3(BJ)": 2.5, "r²SCAN-D4": 2.77, "B2GP-PLYP-D3(BJ)": 2.79, "CCSD(T)": 2.77}, {"member": "e⁻ + TiCl2(OMe)2 → TiCl2(OMe) + OCH3⁻", "note": "ωB97M-V is 0.38 eV from CCSD(T) for this value, so the main value is unsure.", "ωB97M-V": 2.32, "PBE0-D3(BJ)": 2.45, "r²SCAN-D4": 2.72, "B2GP-PLYP-D3(BJ)": 2.69, "CCSD(T)": 2.7}, {"member": "e⁻ + TiCl(OMe)3 → TiCl(OMe)2 + OCH3⁻", "ωB97M-V": 2.34, "PBE0-D3(BJ)": 2.45, "r²SCAN-D4": 2.7, "B2GP-PLYP-D3(BJ)": 2.66}, {"member": "e⁻ + Ti(OMe)4 → Ti(OMe)3 + OCH3⁻", "ωB97M-V": 2.35, "PBE0-D3(BJ)": 2.43, "r²SCAN-D4": 2.66, "B2GP-PLYP-D3(BJ)": 2.62, "CCSD(T)": 2.62}], "agreement": {"margin": 0.05, "all methods": {"on_each_member's_sign": {"agree": 4, "disagree": 0}, "on_each_pair's_order": {"agree": 0, "disagree": 0, "too_close_to_tell": 6}}, "PBE0-D3(BJ) against ωB97M-V": {"on_each_member's_sign": {"agree": 4, "disagree": 0}, "on_each_pair's_order": {"agree": 0, "disagree": 0, "too_close_to_tell": 6}, "mean_difference": 0.118, "mean_absolute_difference_as_percent_of_the_mean_size": 5.0, "mean_absolute_difference_in_changes_between_members_as_percent_of_their_mean_size": null}, "r²SCAN-D4 against ωB97M-V": {"on_each_member's_sign": {"agree": 4, "disagree": 0}, "on_each_pair's_order": {"agree": 0, "disagree": 0, "too_close_to_tell": 6}, "mean_difference": 0.373, "mean_absolute_difference_as_percent_of_the_mean_size": 15.9, "mean_absolute_difference_in_changes_between_members_as_percent_of_their_mean_size": null}, "B2GP-PLYP-D3(BJ) against ωB97M-V": {"on_each_member's_sign": {"agree": 4, "disagree": 0}, "on_each_pair's_order": {"agree": 0, "disagree": 0, "too_close_to_tell": 6}, "mean_difference": 0.35, "mean_absolute_difference_as_percent_of_the_mean_size": 15.0, "mean_absolute_difference_in_changes_between_members_as_percent_of_their_mean_size": null}, "CCSD(T) against ωB97M-V": {"on_each_member's_sign": {"agree": 3, "disagree": 0}, "on_each_pair's_order": {"agree": 0, "disagree": 0, "too_close_to_tell": 3}, "mean_difference": 0.357, "mean_absolute_difference_as_percent_of_the_mean_size": 15.2, "mean_absolute_difference_in_changes_between_members_as_percent_of_their_mean_size": null}}}, {"quantity": "the threshold at 0 K of dissociative ionisation, in eV", "methods_and_checks": ["A threshold is the least energy that an electron has to bring for the parts at rest, with no barrier or resonance calculated, and a negative one means that the step gives out energy. Single points in PySCF, in a triple-zeta basis with diffuse functions (quadruple zeta for CCSD(T)), on ωB97X-D3(BJ) structures, with a shared spin–orbit shift and, unless the value is vertical, zero-point energy. A member may never have been made. Each ion has the lowest form that any start reached. Other isomers weren't searched for, and may lie lower. The check that follows covers only the members that are marked as within it. On 16 measured thresholds of dissociative ionisation (of halomethanes, three hydrides and three carbonyls), ωB97M-V is off by a mean of 0.25 eV (2.1%), which passes the limit of 3% that was set beforehand, as do its trends."], "members": [{"member": "e⁻ + TiCl3(OMe) → TiCl3⁺ + OCH3 + 2 e⁻", "ωB97M-V": 12.99, "PBE0-D3(BJ)": 12.85, "r²SCAN-D4": 12.83, "B2GP-PLYP-D3(BJ)": 13.04, "CCSD(T)": 13.17}, {"member": "e⁻ + TiCl(OMe)3 → TiCl(OMe)2⁺ + OCH3 + 2 e⁻", "ωB97M-V": 11.32, "PBE0-D3(BJ)": 11.18, "r²SCAN-D4": 11.18, "B2GP-PLYP-D3(BJ)": 11.31}, {"member": "e⁻ + Ti(OMe)4 → Ti(OMe)3⁺ + OCH3 + 2 e⁻", "ωB97M-V": 10.58, "PBE0-D3(BJ)": 10.44, "r²SCAN-D4": 10.45, "B2GP-PLYP-D3(BJ)": 10.55, "CCSD(T)": 10.72}], "agreement": {"margin": 0.05, "all methods": {"on_each_member's_sign": {"agree": 3, "disagree": 0}, "on_each_pair's_order": {"agree": 3, "disagree": 0}}, "PBE0-D3(BJ) against ωB97M-V": {"on_each_member's_sign": {"agree": 3, "disagree": 0}, "on_each_pair's_order": {"agree": 3, "disagree": 0}, "mean_difference": -0.14, "mean_absolute_difference_as_percent_of_the_mean_size": 1.2, "mean_absolute_difference_in_changes_between_members_as_percent_of_their_mean_size": 0.0}, "r²SCAN-D4 against ωB97M-V": {"on_each_member's_sign": {"agree": 3, "disagree": 0}, "on_each_pair's_order": {"agree": 3, "disagree": 0}, "mean_difference": -0.143, "mean_absolute_difference_as_percent_of_the_mean_size": 1.2, "mean_absolute_difference_in_changes_between_members_as_percent_of_their_mean_size": 1.2}, "B2GP-PLYP-D3(BJ) against ωB97M-V": {"on_each_member's_sign": {"agree": 3, "disagree": 0}, "on_each_pair's_order": {"agree": 3, "disagree": 0}, "mean_difference": 0.00333, "mean_absolute_difference_as_percent_of_the_mean_size": 0.3, "mean_absolute_difference_in_changes_between_members_as_percent_of_their_mean_size": 3.3}, "CCSD(T) against ωB97M-V": {"on_each_member's_sign": {"agree": 2, "disagree": 0}, "on_each_pair's_order": {"agree": 1, "disagree": 0}, "mean_difference": 0.16, "mean_absolute_difference_as_percent_of_the_mean_size": 1.4, "mean_absolute_difference_in_changes_between_members_as_percent_of_their_mean_size": 1.7}}}, {"quantity": "the threshold at 0 K of dissociative attachment, with the electron on what remains, in eV", "methods_and_checks": ["A threshold is the least energy that an electron has to bring for the parts at rest, with no barrier or resonance calculated, and a negative one means that the step gives out energy. Single points in PySCF, in a triple-zeta basis with diffuse functions (quadruple zeta for CCSD(T)), on ωB97X-D3(BJ) structures, with a shared spin–orbit shift and, unless the value is vertical, zero-point energy. A member may never have been made. Each ion has the lowest form that any start reached. Other isomers weren't searched for, and may lie lower. Thresholds of attachment aren't checked against measurements."], "members": [{"member": "e⁻ + TiCl3(OMe) → TiCl3⁻ + OCH3", "note": "ωB97M-V is 0.72 eV from CCSD(T) for this value, so the main value is unsure. CCSD(T) is unsure, since its triples move it by 0.97 eV for this value.", "ωB97M-V": 1.63, "PBE0-D3(BJ)": 1.84, "r²SCAN-D4": 2.32, "B2GP-PLYP-D3(BJ)": 2.29, "CCSD(T)": 2.36}, {"member": "e⁻ + TiCl(OMe)3 → TiCl(OMe)2⁻ + OCH3", "note": "The methods disagree on the spin of TiCl(OMe)2⁻: in CCSD(T) the singlet, at the neutral's structure, is 0.08 eV below the relaxed triplet that is given, in electronic energy. The singlet of TiCl(OMe)2⁻ lies too close to its triplet to be sure of its spin.", "ωB97M-V": 3.18, "PBE0-D3(BJ)": 3.25, "r²SCAN-D4": 3.64, "B2GP-PLYP-D3(BJ)": 3.7}, {"member": "e⁻ + Ti(OMe)4 → Ti(OMe)3⁻ + OCH3", "ωB97M-V": 3.75, "PBE0-D3(BJ)": 3.9, "r²SCAN-D4": 4.09, "B2GP-PLYP-D3(BJ)": 4.15, "CCSD(T)": 4.04}], "agreement": {"margin": 0.05, "all methods": {"on_each_member's_sign": {"agree": 3, "disagree": 0}, "on_each_pair's_order": {"agree": 3, "disagree": 0}}, "PBE0-D3(BJ) against ωB97M-V": {"on_each_member's_sign": {"agree": 3, "disagree": 0}, "on_each_pair's_order": {"agree": 3, "disagree": 0}, "mean_difference": 0.143, "mean_absolute_difference_as_percent_of_the_mean_size": 5.0, "mean_absolute_difference_in_changes_between_members_as_percent_of_their_mean_size": 6.6}, "r²SCAN-D4 against ωB97M-V": {"on_each_member's_sign": {"agree": 3, "disagree": 0}, "on_each_pair's_order": {"agree": 3, "disagree": 0}, "mean_difference": 0.497, "mean_absolute_difference_as_percent_of_the_mean_size": 17.4, "mean_absolute_difference_in_changes_between_members_as_percent_of_their_mean_size": 16.5}, "B2GP-PLYP-D3(BJ) against ωB97M-V": {"on_each_member's_sign": {"agree": 3, "disagree": 0}, "on_each_pair's_order": {"agree": 3, "disagree": 0}, "mean_difference": 0.527, "mean_absolute_difference_as_percent_of_the_mean_size": 18.5, "mean_absolute_difference_in_changes_between_members_as_percent_of_their_mean_size": 12.3}, "CCSD(T) against ωB97M-V": {"on_each_member's_sign": {"agree": 2, "disagree": 0}, "on_each_pair's_order": {"agree": 1, "disagree": 0}, "mean_difference": 0.51, "mean_absolute_difference_as_percent_of_the_mean_size": 19.0, "mean_absolute_difference_in_changes_between_members_as_percent_of_their_mean_size": 20.8}}}]}